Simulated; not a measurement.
{"formula": "Sc4Ir5In", "space_group": "P4/mmm", "property": "plasma frequency and Fermi velocity", "method": {"name": "r²SCAN", "program": "The DFT code and BoltzTraP2 26.3.1", "known_error": "In our tests on 28 metals, its plasma frequencies missed the measured ones by 13% in the median and were mostly too high, most of all in the magnets Fe and FeSn, at 1.7 and 2.6 times the measured."}, "caution": "Some of these results are doubtful; see the notes after them.", "structure": {"cell": {"a": 3.225, "c": 15.943}, "sites": [["Sc", "2g", 0, 0, 0.1002], ["Sc", "2g", 0, 0, 0.3005], ["Ir", "1c", 0.5, 0.5, 0], ["Ir", "2h", 0.5, 0.5, 0.1991], ["Ir", "2h", 0.5, 0.5, 0.3974], ["In", "1b", 0, 0, 0.5]], "relaxed_in": "r²SCAN", "starting_structure": "a calculated one from the Alexandria database"}, "values": {"plasma_frequency_eV": null, "rms_fermi_velocity_1e5_m_per_s": null, "resistivity_times_mean_free_path_1e-16_ohm_m2": null}, "ground_state": {"method": "r²SCAN", "program": "dft", "energy_above_hull_meV_per_atom": 24, "magnetic_order": "none"}, "notes_on_the_results": {"notes": ["BoltzTraP2 interpolated the bands from 14558 irreducible k-points. The sums over the Fermi surface are at 300 K, without spin–orbit coupling. The plasma frequency is Drude's, unscreened. All electrons are taken to have one mean free path λ, which isn't calculated. Correlations that make electrons heavier are left out. The figures below failed a check, so they are only a guide, and aren't given as values.", "The plasma frequency is 2.48 eV in the ab plane and 0.89 along c, with a root mean square of 2.09. The root-mean-square velocity is 4.53 × 10⁵ m/s. On their own k-mesh, these sums have 0.13 states per eV and atom at the Fermi level.", "The resistivity times λ is 44.3 × 10⁻¹⁶ Ω m² in the ab plane and 189 along c, with a harmonic mean of 59.4.", "These figures aren't settled: between the two densest k-meshes that were used, the lowest, the middle and the highest plasma frequency differ by 0.00, 0.19 and 0.19 eV, and their root mean square by 7%.", "The remaining notes are on the crystal's structure and ground state.", "Another structure of this formula, one from our own calculations in space group R-3m, lies 24 meV per atom below the crystal."]}, "run_times": {"this_property": ["r²SCAN single point with band energies (10 atoms, 288 k-points, bands at 56 k-points): 21 s on 4 vCPUs (AMD EPYC).", "r²SCAN single point with band energies, 29 runs (10 atoms, 288 k-points): from 8 s (bands at 132 k-points) to 29 s (bands at 1,119 k-points) on 16 vCPUs (AMD EPYC), summing to 11 min.", "BoltzTraP2, band interpolation and Boltzmann transport, 5 runs (10 atoms, 13 bands): from 11 s (56 irreducible k-points) to 43 s (1,965 irreducible k-points) on 4 vCPUs (AMD EPYC), summing to 97 s.", "BoltzTraP2, band interpolation and Boltzmann transport, 2 runs (10 atoms, 13 bands): 2.2 min (5,400 irreducible k-points) and 24 min (14,558 irreducible k-points) on 32 vCPUs (Intel Xeon).", "Together these used 17 vCPU-hours."]}}